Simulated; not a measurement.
{"formula": "NaClO3", "space_group": "P2_13", "property": "relaxed structure and ground state", "method": {"name": "B3LYP", "program": "dft", "in_general": "The crystal is relaxed with density functional theory in a plane-wave PAW code, using B3LYP, a hybrid functional that was fitted to molecules, with a fifth of exact exchange, with spin. DFT starts from a learned potential's guess (PET-MAD or PET-OMat) where that lies near the starting structure, and from the starting structure too where the guess goes far. A few collinear magnetic orders are tried wherever a moment survives, and the relaxation keeps the starting symmetry unless such an order lowers it. All this is at 0 K, for perfectly ordered crystals, without zero-point energy, spin–orbit coupling, a Hubbard U or long-range dispersion forces. Here r²SCAN relaxes each crystal first and searches its magnetic orders. B3LYP then relaxes it again on a coarser k-mesh, and its energy is corrected to the usual mesh by the change that r²SCAN shows between the two. In HSE06, where we tested it, that leaves an error of about 2 meV per atom in an insulator, and up to 20 in a metal. Where both functionals give a crystal no moments and a gap of over 0.15 eV, and r²SCAN shows that the coarser mesh displaces its structure, that is corrected in the same way."}, "structure": {"cell": {"a": 6.649}, "sites": [["Na", "4a", 0.0693, 0.0693, 0.0693], ["Cl", "4a", 0.417, 0.417, 0.417], ["O", "12b", -0.0007, 0.196, 0.4068]], "relaxed_in": "B3LYP", "starting_structure": "a measured one from the Crystallography Open Database", "before_relaxation": {"space_group": "P2_13", "cell": {"a": 6.57}, "sites": [["Na", "4a", 0.064, 0.064, 0.064], ["Cl", "4a", 0.417, 0.417, 0.417], ["O", "12b", 0, 0.197, 0.408]]}}, "values": {"volume_Å3_per_atom": 14.7, "density_g_per_cm3": 2.4, "formation_energy_eV_per_atom": -0.602, "band_gap_eV": 7.81, "least_direct_gap_eV": 7.81, "magnetic_order": "none"}, "measured": ["Measured at an unlisted temperature: a = 6.570 Å (Zeitschrift für Kristallographie 71, 517, 1929; COD 1010216). Cells that old were often given in kX units, and so may be 0.2% too short. The relaxed volume is 3.6% larger. In the measured cell, the relaxed fractional coordinates put every atom within 0.06 Å of its measured place."], "notes_on_the_results": {"notes": ["Relaxed NaClO₃: space group P2_13, 20 atoms in the primitive cell, 14.70 Å³ per atom, 2.40 g/cm³", "Neighbours: Na has 6 O (3 at 2.44 and 3 at 2.53 Å) [NaO₆ octahedron, angles 84 to 104°]. Cl has 3 O at 1.50 Å. O has 1 Cl at 1.50 Å and 2 Na at 2.44 and 2.53 Å.", "Formation energy: −0.602 eV per atom, from bcc Na (space group Im-3m), Cl₂ molecules and O₂ molecules.", "Magnetism: no moments.", "r²SCAN had relaxed the crystal to 13.98 Å³ per atom.", "Band gap (B3LYP): 7.81 eV, direct, at a point near k = (0.33, 0, 0). The valence bands are as high at X, to within 0.01 eV. On this structure r²SCAN's gap is 6.27 eV, and direct. Here k is in the reciprocal axes of the conventional cell."]}, "run_times": {"this_calculation": ["r²SCAN single point, 4 runs (20 atoms): from 3 s (3×3×3 k-mesh) to 16 s (32 k-points, spin-polarised) on 4 vCPUs (AMD EPYC), summing to 34 s.", "r²SCAN relaxation (20 atoms, 32 k-points, 5 steps): 20 s on 4 vCPUs (AMD EPYC).", "B3LYP relaxation (20 atoms, 3×3×3 k-mesh, 4 steps): 71 s on 16 vCPUs (AMD EPYC).", "r²SCAN single point with band energies, 2 runs (20 atoms, 32 k-points): 10 s (bands at 13 k-points) and 18 s (bands at 33 k-points) on 4 vCPUs (AMD EPYC).", "B3LYP single point with band energies (20 atoms, 3×3×3 k-mesh, bands at 2 k-points): 32 s on 16 vCPUs (Intel Xeon).", "Together these used 33 vCPU-minutes."]}}